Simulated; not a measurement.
{"formula": "BeP2", "space_group": "C2/c", "property": "electric field gradients and quadrupole couplings", "method": {"name": "r²SCAN", "program": "dft", "known_error": "In our tests on 74 crystals, 83 quadrupole couplings of various elements lay typically 10% from the measured ones, and within 25% four times in five, though small ones can be far off."}, "notes": ["The gradients are for atoms at rest. Vzz is the tensor's principal value of largest size. A coupling is the size of eQVzz/h, for the isotope's tabulated quadrupole moment Q (Stone, IAEA, INDC(NDS)-0833, 2021). A site's number counts its element's sites in the structure's order."], "caution": "Some of these results are doubtful; see the notes after them.", "values": {"sites": {"Be1": {"Vzz_1e21_V_per_m2": -0.133, "asymmetry": 0.63, "Vzz_axis": "at 26° to its shortest bond (to P)", "isotope": "9Be", "quadrupole_coupling_size_MHz": 0.17, "highest_NQR_line_MHz": 0.09}, "Be2": {"Vzz_1e21_V_per_m2": 0.079, "asymmetry": 0.98, "isotope": "9Be", "quadrupole_coupling_size_MHz": 0.102, "highest_NQR_line_MHz": 0.058}, "P1": {"Vzz_1e21_V_per_m2": -10.2, "asymmetry": 0.65}, "P2": {"Vzz_1e21_V_per_m2": -10.2, "asymmetry": 0.66}, "P3": {"Vzz_1e21_V_per_m2": -11.4, "asymmetry": 0.69}, "P4": {"Vzz_1e21_V_per_m2": -11.8, "asymmetry": 0.69}, "P5": {"Vzz_1e21_V_per_m2": -10.2, "asymmetry": 0.66}}}, "structure": {"cell": {"a": 10.04, "b": 10.04, "c": 7.923, "beta": 108.42}, "sites": [["Be", "8f", 0.0835, 0.1865, 0.0766], ["Be", "8f", 0.1703, 0.4394, 0.4268], ["P", "4e", 0, 0.0669, 0.25], ["P", "4e", 0, 0.5578, 0.25], ["P", "8f", 0.0807, 0.312, 0.5796], ["P", "8f", 0.166, 0.064, 0.9159], ["P", "8f", 0.2463, 0.3122, 0.2531]], "relaxed_in": "r²SCAN", "starting_structure": "a calculated one from the Materials Project"}, "ground_state": {"method": "r²SCAN", "program": "dft", "energy_above_hull_meV_per_atom": 0, "magnetic_order": "none"}, "notes_on_the_results": {"notes": ["Where the asymmetry is near 1, Vzz's sign and axis say little.", "The remaining notes are on the crystal's structure and ground state.", "At its size, the gap in r²SCAN is typically 20 to 40% too narrow, by our tests, and can be under half the real one."]}, "run_times": {"this_property": ["r²SCAN single point with electric field gradients (24 atoms, 96 k-points): 22 s on 16 vCPUs (Intel Xeon)."]}}